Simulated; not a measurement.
{"formula": "Ag2InAlTe4", "space_group": "I-4", "property": "Seebeck coefficient against doping and temperature", "of": {"carriers": "holes"}, "method": {"name": "Boltzmann equation at a constant relaxation time, on HSE06's bands with spin–orbit coupling, as our own script fitted them to its levels and r²SCAN's", "program": "The DFT code and BoltzTraP2 26.3.1", "known_error": "In our tests on 16 doped crystals with gaps under 1 eV in r²SCAN, it missed 66 measured coefficients by 20 μV/K in the median, and nine in ten by under 70."}, "notes": ["BoltzTraP2 interpolated the bands from 222 k-points that symmetry leaves distinct, and misses further points near the edges by about 2 meV.", "Each mass is that of one parabolic band with as many holes and the same conductivity or Seebeck coefficient.", "The values without an axis are for grains of all orientations side by side.", "While one sign of carrier conducts, the coefficient depends on how the relaxation time changes with energy, and not on its length. The second set of values has scattering in proportion to the density of states, which in doped crystals missed measurements by more, nearly always falling short, and sometimes had the wrong sign.", "The highest power factor is sought among the dopings of 10¹⁷ to 10²¹ per cm³ that give the coefficient the carriers' own sign, and leave the Fermi level within 0.5 eV of the gap.", "Doping only moves the Fermi level in the static crystal's bands, which is crude at 10²¹ per cm³. Phonon drag and polarons are left out, and whether the crystal can be so doped or so heated isn't calculated.", "The remaining notes are on the crystal's structure and ground state.", "r²SCAN+rVV10 puts Cu's and Ag's filled d levels too high, so such a compound's gap is typically 0.6 to 1.1 eV too narrow, and can close.", "With spin–orbit coupling a gap in r²SCAN+rVV10 is usually too narrow, so it needn't be nearer the real one than the gap without."], "structure": {"cell": {"a": 6.407, "c": 12.401}, "sites": [["Ag", "2a", 0, 0, 0], ["Ag", "2c", 0, 0.5, 0.25], ["In", "2b", 0, 0, 0.5], ["Al", "2d", 0, 0.5, 0.75], ["Te", "8g", 0.2374, 0.2584, 0.8693]], "relaxed_in": "r²SCAN+rVV10", "starting_structure": "a calculated one, made by putting other elements into a structure from the Materials Project or the Crystallography Open Database and relaxing it with the learned potential PET-OMat"}, "values": {"net_doping_per_cm3": [1e+18, 1e+19, 1e+20, 1e+21], "seebeck_coefficient_microvolt_per_K": {"300 K": [447, 261, 112, 34], "600 K": [566, 370, 190, 67], "900 K": [630, 433, 244, 94]}, "seebeck_coefficient_with_scattering_by_density_of_states_microvolt_per_K": {"300 K": [344, 168, 64, 8], "600 K": [474, 281, 120, 17], "900 K": [541, 347, 166, 30]}, "seebeck_coefficient_by_axis_microvolt_per_K": {"a": {"300 K": [461, 272, 113, 34], "600 K": [570, 373, 190, 65], "900 K": [631, 434, 243, 91]}, "c": {"300 K": [425, 243, 111, 35], "600 K": [559, 364, 189, 70], "900 K": [630, 433, 246, 101]}}, "conductivity_over_relaxation_time_1e18_per_ohm_m_s": {"300 K": [0.052, 0.51, 4.8, 37], "600 K": [0.047, 0.47, 4.5, 36], "900 K": [0.043, 0.43, 4.2, 33]}, "conductivity_over_relaxation_time_by_axis_1e18_per_ohm_m_s": {"a": {"300 K": [0.047, 0.47, 4.8, 37], "600 K": [0.046, 0.46, 4.5, 35], "900 K": [0.042, 0.42, 4.1, 32]}, "c": {"300 K": [0.061, 0.57, 4.8, 38], "600 K": [0.05, 0.49, 4.6, 37], "900 K": [0.045, 0.44, 4.3, 35]}}, "undoped_seebeck_coefficient_microvolt_per_K": {"900 K": -434}, "undoped_seebeck_coefficient_with_scattering_by_density_of_states_microvolt_per_K": {"900 K": -734}, "undoped_seebeck_coefficient_by_axis_microvolt_per_K": {"a": {"900 K": -448}, "c": {"900 K": -405}}, "undoped_conductivity_over_relaxation_time_1e18_per_ohm_m_s": {"900 K": 0.0011}, "undoped_conductivity_over_relaxation_time_by_axis_1e18_per_ohm_m_s": {"a": {"900 K": 0.0011}, "c": {"900 K": 0.001}}, "undoped_carriers_of_each_sign_per_cm3": {"900 K": 5300000000000000.0}, "fermi_level_below_the_valence_band_top_eV": {"300 K": [-0.06, 0.01, 0.1, 0.35], "600 K": [-0.19, -0.07, 0.07, 0.34], "900 K": [-0.35, -0.17, 0.02, 0.32]}, "conductivity_mass_in_electron_masses": {"300 K": [0.54, 0.56, 0.59, 0.76], "600 K": [0.6, 0.6, 0.63, 0.79], "900 K": [0.66, 0.66, 0.68, 0.85]}, "seebeck_mass_in_electron_masses": {"300 K": [0.7, 0.74, 0.89, 1.1], "600 K": [0.88, 0.89, 0.94, 1.1], "900 K": [0.97, 0.97, 1.0, 1.1]}, "highest_power_factor_over_relaxation_time_1e10_W_per_m_K2_s": {"300 K": 6.0, "600 K": 18, "900 K": 33}, "doping_at_that_power_factor_per_cm3": {"300 K": 1e+20, "600 K": 3e+20, "900 K": 5e+20}, "seebeck_coefficient_at_that_power_factor_microvolt_per_K": {"300 K": 112, "600 K": 120, "900 K": 137}, "gap_of_these_bands_eV": 1.32}, "ground_state": {"method": "r²SCAN+rVV10", "program": "dft", "energy_above_hull_meV_per_atom": 0, "magnetic_order": "none"}, "notes_on_the_results": {"notes": ["The bands are r²SCAN's, corrected by a fit to HSE06's own levels at 35 k-points. Near the edges the fit misses a point that is left out of it by about 2 meV, on average.", "The bands have a gap of 1.32 eV, against a gap of 0.94 eV in r²SCAN with spin–orbit coupling.", "Within 0.3 eV of their top, the valence bands have maxima at Γ (one valley) and at Γ (one valley, 0.06 eV lower).", "The undoped values hang on the gap, and the coefficient above all on the assumption that electrons and holes have the same relaxation time. At 900 K they hold only for a perfect crystal, since a real one's defects can outnumber so few carriers. At 300 and 600 K the gap is too wide for the sums to give them."]}, "run_times": {"this_property": ["r²SCAN single point, 2 runs (8 atoms): 15 s (36 k-points) and 30 s (144 k-points) on 4 vCPUs (Intel Xeon).", "r²SCAN single point with band energies, 2 runs (8 atoms, 36 k-points): 8 s (bands at 3 k-points) and 37 s (bands at 49 k-points) on 4 vCPUs.", "r²SCAN+SOC single point with band energies, 4 runs (8 atoms, 36 k-points): from 16 s (bands at 24 k-points) to 85 s (bands at 96 k-points) on 16 vCPUs (AMD EPYC), summing to 2.9 min.", "r²SCAN+SOC single point with band energies (8 atoms, 36 k-points, bands at 5 k-points): 28 s on 4 vCPUs (AMD EPYC).", "Gaussian-process model of a hybrid's correction to the bands, 3 runs: 1 to 2 s each on 4 vCPUs (Intel Xeon), summing to 5 s.", "HSE06+SOC single point with band energies, 2 runs (8 atoms, 16 k-points, light settings): 3.4 min (bands at 12 k-points) and 4.1 min (bands at 18 k-points) on 16 vCPUs (AMD EPYC).", "BoltzTraP2, band interpolation and Boltzmann transport (8 atoms, 10 bands, 222 irreducible k-points): 13 s on 4 vCPUs (Intel Xeon).", "BoltzTraP2, band interpolation and search for valleys (8 atoms, 10 bands, 222 irreducible k-points): 12 s on 4 vCPUs (Intel Xeon).", "Together these used 2.9 vCPU-hours."]}}